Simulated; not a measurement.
{"formula": "SrCuCoF6", "space_group": "C2", "property": "band gap", "method": {"name": "HSE06, without phonons or spin–orbit coupling", "program": "dft", "known_error": "In our tests on 44 magnetic insulators of 3d metals, HSE06 missed the measured gap, mostly an edge of absorption, by 0.7 eV on average, and was usually too wide."}, "notes": ["Whether the gap is direct is judged in the zone of the magnetic cell, which is twice as large as the crystal's primitive cell and folds its bands.", "Excitations within a partly filled d shell can absorb light far below this gap.", "The remaining notes are on the crystal's structure and ground state.", "r²SCAN+U can choose the wrong magnetic order, or give one to a crystal that really has none."], "caution": "The crystal's structure or ground state is in some doubt; see the notes after the results.", "values": {"band_gap_eV": 3.53, "gap_type": "indirect, but nearly direct", "least_direct_gap_eV": 3.54, "sizes_of_the_largest_moments_within_atomic_spheres_μB": {"Co": 2.63, "Cu": 0.83}}, "structure": {"cell": {"a": 5.507, "b": 8.934, "c": 5.215, "beta": 92.59}, "sites": [["Sr", "2a", 0, 0, 0], ["Cu", "2b", 0, 0.3243, 0.5], ["Co", "2b", 0, 0.6647, 0.5], ["F", "4c", 0.1437, 0.4845, 0.7025], ["F", "4c", 0.1693, 0.8066, 0.7412], ["F", "4c", 0.178, 0.1738, 0.6942]], "relaxed_in": "r²SCAN+U (U = 2.3 eV on Co)", "starting_structure": "a calculated one from the Alexandria database"}, "ground_state": {"method": "r²SCAN+U", "program": "dft", "energy_above_hull_meV_per_atom": 47, "band_gap_eV": 1.4, "magnetic_order": "antiferromagnetic"}, "notes_on_the_results": {"notes": ["The remaining notes are on the crystal's structure and ground state.", "The crystal's relaxation began in space group P312 with 9 atoms in the primitive cell, and didn't keep that symmetry."]}, "run_times": {"this_property": ["HSE06 single point (18 atoms, 32 k-points, spin-polarised): 48 s on 16 vCPUs (AMD EPYC)."]}}